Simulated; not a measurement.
{"formula": "HfZrMoZn", "space_group": "P4mm", "property": "optical response and colour of a metal", "method": {"name": "r²SCAN", "program": "dft", "known_error": "In our tests on 21 metals, its reflectance near 633 nm missed the measured one by 4 percentage points in the median, but by 19 to 28 in copper, TiN and AuAl₂, and in an earlier test by 38 in VN."}, "notes": ["The spectrum is that of independent particles, without local fields or spin–orbit coupling. The free electrons' damping isn't calculated, but taken as 0.1 eV. The transitions between bands are smeared by 0.1 eV, and their lifetimes, which would smooth peaks and dips, are left out.", "A reflectance is a flat surface's at normal incidence, and the colour is that of its mirror reflection in daylight. They and ε are means over polarisations. The film is free-standing and has that mean ε, and the sunlight is AM1.5G. The sphere is far smaller than the wavelength, and a value for a range is a mean over photon energy. The dip is the lowest clear local minimum from 390 to 750 nm, and its place is only rough.", "The lowest plasmon is taken as the first energy at which ε₁ rises through zero with an ε₂ under 2, or under 5 if that zero is sharp. The strongest peak of energy loss can lie far higher. Over 8 eV ε₁ often grazes zero, so the plasmon can be many eV wide, and another zero could have counted. Its energy hasn't been tested against measurement."], "values": {"unscreened_plasma_energy_of_free_electrons_eV": 4.77, "least_unscreened_plasma_energy_over_polarisations_eV": 4.05, "polarisation_of_plasmon_and_onset": "across c", "lowest_plasmon_eV": 17.67, "interband_onset_eV": null, "reflectance_percent": {"450 nm": 48, "550 nm": 45, "633 nm": 48, "650 nm": 48}, "permittivity_at_633_nm": {"ε1": 4.8, "ε2": 18}, "dip_in_reflectance": {"wavelength_nm": 540, "reflectance_percent": 45}, "interband_ε2": {"0.5 eV": 77, "0.75 eV": 44, "1 eV": 24, "1.25 eV": 20, "1.5 eV": 16, "2 eV": 17, "3 eV": 24, "5 eV": 10}, "colour_CIELAB": {"L*": 74, "a*": 3, "b*": -2, "C*": 3}, "sunlight_absorbed_by_an_opaque_piece_percent": 44, "daylight_through_a_10_nm_film_percent": 26, "width_of_hyperbolic_range_eV": 0.0, "absorption_of_a_small_sphere_in_water_um2_per_um3": {"400 to 700 nm": 11, "700 to 1350 nm": 6.9}, "mean_interband_ε2_from_800_to_2500_nm": 32}, "structure": {"cell": {"a": 3.39, "c": 6.408}, "sites": [["Hf", "1a", 0, 0, 0], ["Zr", "1a", 0, 0, 0.4816], ["Mo", "1b", 0.5, 0.5, 0.2384], ["Zn", "1b", 0.5, 0.5, 0.7461]], "relaxed_in": "r²SCAN", "starting_structure": "a calculated one from the Alexandria database"}, "ground_state": {"method": "r²SCAN", "program": "dft", "energy_above_hull_meV_per_atom": 36, "magnetic_order": "none"}, "notes_on_the_results": {"notes": ["The free electrons' plasma energy is 4.77 eV (5.1 across c and 4.0 along c). The plasmon is given for light polarised across c, where the crystal conducts best. That polarisation's ε₁ first rises through zero at 1.56 eV, but with an ε₂ of 17 that is too damped to count as a plasmon. The lowest zero that is sharp, or has little loss, is the plasmon at 17.67 eV.", "Up to 8 eV, the mean ε₂ of the transitions between bands has a local peak of 25 at 3.1 eV. For light polarised across c, the ε₂ of the transitions between bands is already over 1 at 0.3 eV, the lowest energy that is looked at, so no onset is given. A clear window, in which it stays under 1 just above the plasmon, is looked for only where the plasmon lies under 5 eV.", "The absorption of a small sphere of it in water has no strong, clear peak between 0.5 and 5 eV, but rises to 51 μm² per μm³ by 5 eV. The sphere's plasmon needs ε₁ near −3.5 and a small ε₂.", "From 3.18 eV to 3.38 eV, ε₁ is negative for one polarisation and positive for another, and that is the widest of several such stretches. But to count as hyperbolic it has to be larger in size than ε₂ in both, and no such range is 0.05 eV wide. Within that stretch it comes nearest at 3.32 eV, where ε is −1.3 + 21i across c and 1.8 + 25i along c."]}, "run_times": {"this_property": ["r²SCAN single point with independent-particle optics (4 atoms, 810 k-points, 405-point k-mesh for the optics, 71 bands, k·p interpolation between the k-points): 36 s on 4 vCPUs (AMD EPYC)."]}}